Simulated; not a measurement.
{"formula": "Hf3Si2", "space_group": "P4/mbm", "property": "relaxed structure and ground state", "method": {"name": "LAK", "program": "VASP 6.6.1", "in_general": "The crystal is relaxed with density functional theory in VASP, a plane-wave PAW code, using LAK, a meta-GGA functional, with spin. DFT starts from a learned potential's guess (PET-MAD or PET-OMat) where that lies near the starting structure, and from the starting structure too where the guess goes far. A few collinear magnetic orders are tried wherever a moment survives, and the relaxation keeps the starting symmetry unless such an order lowers it. All this is at 0 K, for perfectly ordered crystals, without zero-point energy, spin–orbit coupling, a Hubbard U or long-range dispersion forces. VASP gives the energies, forces and stresses, and our own optimiser moves the atoms and the cell, with the stress corrected for the finite cutoff."}, "values": {"volume_Å3_per_atom": 18.39, "density_g_per_cm3": 10.68, "formation_energy_eV_per_atom": -0.784, "band_gap_eV": 0.0, "magnetic_order": "none"}, "structure": {"cell": {"a": 7.043, "c": 3.708}, "sites": [["Hf", "2a", 0, 0, 0], ["Hf", "4h", 0.1726, 0.6726, 0.5], ["Si", "4g", 0.3763, 0.8763, 0]], "relaxed_in": "LAK", "starting_structure": "a calculated one from the Materials Project", "before_relaxation": {"space_group": "P4/mbm", "cell": {"a": 6.99, "c": 3.663}, "sites": [["Hf", "2a", 0, 0, 0], ["Hf", "4h", 0.1732, 0.6732, 0.5], ["Si", "4g", 0.3764, 0.8764, 0]]}}, "notes_on_the_results": {"notes": ["Relaxed Hf₃Si₂: space group P4/mbm, 10 atoms in the primitive cell, 18.39 Å³ per atom, 10.68 g/cm³", "Neighbours: Hf1 has 4 Si at 2.79 Å and 10 Hf (8 at 3.20 and 2 at 3.71 Å). Hf2 has 6 Si (2 at 2.75 and 4 at 2.81 Å) and 11 Hf at 3.20 to 3.71 Å. Si has 1 Si at 2.46 Å and 8 Hf (2 at 2.75, 2 at 2.79 and 4 at 2.81 Å).", "Formation energy: −0.784 eV per atom, from hcp Hf (space group P6_3/mmc) and Si (space group Fd-3m).", "Magnetism: no moments. No lower state came from starting with parallel spins. The first, coarse run had moments, which died in the relaxation.", "Band gap (LAK): none, so it is a metal. The density of states at the Fermi level, averaged over about 0.1 eV, is 0.53 per eV per atom."]}, "run_times": {"this_calculation": ["VASP, LAK single point, 4 runs (10 atoms): from 99 s (160 k-points, light settings) to 46 min (160 k-points, spin-polarised, light settings) on 4 vCPUs (AMD EPYC), summing to 86 min.", "The learned potential PET-OMat, finite-difference Hessian to precondition DFT's relaxation, 3 runs (10 atoms): 7 to 15 s each on 4 vCPUs (Intel Xeon), summing to 30 s.", "VASP, LAK relaxation, 3 runs (10 atoms): from 3.2 min (252 k-points, 3 steps) to 19 min (108 k-points, spin-polarised, 4 steps) on 16 vCPUs (AMD EPYC), summing to 29 min.", "VASP, LAK single point with band energies (10 atoms, 224 k-points, bands at 74 k-points): 2.6 min on 16 vCPUs (AMD EPYC).", "Together these used 14 vCPU-hours."]}}